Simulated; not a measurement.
{"formula": "FrAlS2", "space_group": "C2/c", "property": "spin–orbit splittings at the band edges", "method": {"name": "r²SCAN with spin–orbit coupling", "program": "dft", "known_error": "In our tests on 11 semiconductors with no atom heavier than tellurium, r²SCAN's split-off energies were typically 5% under the measured ones (in Carrier and Wei, arXiv:cond-mat/0403409), while its gaps are usually too narrow, and its spin splittings have had only one test against measurement (Sakano et al., arXiv:1205.3005)."}, "notes": ["The bands, and so the gap, were made self-consistent with spin–orbit coupling, with no atom moved.", "The crystal has an inversion, which with time reversal keeps every level twofold, so no band's spins are split.", "Coordinates of k are in the reciprocal axes of the conventional cell.", "The remaining notes are on the crystal's structure and ground state.", "Nearly all the compounds of Fr from which the hull is built are copies of like elements' compounds, so a missing competing phase is likelier than usual.", "The gap in r²SCAN+rVV10 is typically 20 to 30% too narrow, by our tests."], "structure": {"cell": {"a": 7.492, "b": 12.45, "c": 5.795, "beta": 112.42}, "sites": [["Fr", "4e", 0, 0.1474, 0.25], ["Al", "4e", 0, 0.5022, 0.25], ["S", "8f", 0.1773, 0.4024, 0.091]], "relaxed_in": "r²SCAN+rVV10", "starting_structure": "a guess, made by putting other elements into another crystal's structure, with its cell estimated from like compounds, by learned potentials and a fit to DFT's volumes"}, "values": {"r²SCAN_gap_without_the_coupling_eV": 3.9, "r²SCAN_gap_with_the_coupling_eV": 3.91, "valence_top_at": "near k = (0, 0.54, 0)", "conduction_bottom_at": "Γ", "valence_spin_splitting_meV": 0, "valence_spin_splitting_coefficient_α_eV_Å": 0, "conduction_spin_splitting_meV": 0, "conduction_spin_splitting_coefficient_α_eV_Å": 0}, "ground_state": {"method": "r²SCAN+rVV10", "program": "dft", "energy_above_hull_meV_per_atom": 0, "magnetic_order": "none"}, "notes_on_the_results": {"notes": ["Without the coupling, neither edge is a threefold level that lies clear of the other bands, so no split-off energy is given."]}, "run_times": {"this_property": ["r²SCAN single point, 2 runs (8 atoms): 4 s (36 k-points) and 10 s (150 k-points) on 4 vCPUs (Intel Xeon).", "r²SCAN single point with band energies, 2 runs (8 atoms, 36 k-points): 6 s (bands at 20 k-points) and 14 s (bands at 98 k-points) on 4 vCPUs (Intel Xeon).", "r²SCAN+SOC single point with band energies (8 atoms, 36 k-points, with a search for the band edges over many further k-points): 2.1 min on 16 vCPUs (Intel Xeon).", "Together these used 36 vCPU-minutes."]}}